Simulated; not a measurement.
{"formula": "Ca3Ni7B2", "space_group": "R-3m", "property": "surface energy and work function", "of": {"face": "(0 1 -1 2)", "terminations": ["Ni, with CaNi at 0.49 Å beneath it as cut", "Ca, with B at 0.20 Å beneath it as cut"]}, "method": {"name": "r²SCAN on a slab", "program": "dft", "known_error": "In our r²SCAN tests, work functions were 0.2 eV too low on average and up to 0.7 (37 faces of 16 crystals), and five elements' mean surface energies within 21% of measurement; compounds' are untested."}, "notes": ["The slab has no spin, so any moment that Ni would take up at the face is left out.", "The surface stress is rough: in our test on one face of a metal, it went from 0.8 to 1.9 N/m with the mesh and the thickness.", "The cut breaks 36.0 Ca–Ni (2.89 to 3.06 Å), 15.4 Ni–Ni (2.48 to 2.62 Å), 7.7 Ca–B (2.95 Å), 5.1 Ca–Ca (3.06 to 3.08 Å) and 5.1 Ni–B (1.99 to 2.02 Å) bonds per nm², for the two new faces together.", "The slab's two sides differ, so its energy and stress are their means, and any pair of numbers is in the order of the terminations.", "The slab is bare and stoichiometric. A learned potential (PET-OMat) chose its cut and starting positions, from which r²SCAN relaxed it, with its middle held. A reconstruction may have been missed, and no other thickness was tried."], "values": {"mean_surface_energy_J_per_m2": 1.69, "work_function_eV": [3.55, 3.04], "mean_tensile_surface_stress_averaged_over_directions_N_per_m": 1.3, "outer_atoms_move_out_from_slab_middle_A": [{"Ni": -0.18}, {"Ca": 0.2}]}, "structure": {"cell": {"a": 5.101, "c": 21.094}, "sites": [["Ca", "3a", 0, 0, 0], ["Ca", "6c", 0, 0, 0.1451], ["Ni", "3b", 0, 0, 0.5], ["Ni", "18h", 0.1624, 0.8376, 0.3979], ["B", "6c", 0, 0, 0.3304]], "relaxed_in": "r²SCAN", "starting_structure": "a measured one from the Crystallography Open Database", "slab": {"atoms": 36, "thickness_A": 12.2, "surface_cell": {"a": 5.1, "b": 7.62, "gamma": 90.0}}}, "ground_state": {"method": "r²SCAN", "program": "dft", "energy_above_hull_meV_per_atom": 0, "magnetic_order": "none"}, "notes_on_the_results": {"notes": ["Another cut of this face gives 1.69 J/m², as the mean of its two sides.", "Another cut of this face gives 1.68 J/m², as the mean of its two sides."]}, "run_times": {"this_property": ["The learned potential PET-OMat, first guess at the structure, which DFT may not use (12 atoms): 11 s on 4 vCPUs (Intel Xeon).", "The learned potential PET-OMat, screening and relaxations of candidate slabs, 3 runs (at most 112 atoms): from 48 s (1 face) to 5.6 min (13 faces) on 16 vCPUs, summing to 7.2 min.", "r²SCAN relaxation in a fixed cell, 7 runs (cell with vacuum): from 23 s (24 atoms, 64 k-points, 4 steps) to 4.1 min (72 atoms, 20 k-points, 6 steps) on 16 vCPUs (AMD EPYC), summing to 14 min.", "r²SCAN single point, 13 runs: from 22 s (24 atoms, 121 k-points, cell with vacuum) to 4.7 min (72 atoms, 48 k-points, cell with vacuum) on 16 vCPUs, summing to 25 min.", "Together these used 12 vCPU-hours.", "These runs were for 7 cuts of its faces together."]}}